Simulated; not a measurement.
{"formula": "Sr4Ca3MnO8", "space_group": "R-3m", "property": "relaxed structure and formation energy", "method": {"name": "r²SCAN+U (U = 1.7 eV on Mn)", "program": "dft", "known_error": "On oxides and halides with a U in our tests, it missed measured formation enthalpies by 0.03 eV per atom and volumes by 1% on average. Its competing phases and elements may have used any of our builds. Put on one zero, their energies agreed within 0.13 meV per atom in nine of ten, but about one magnetic run in fifty ended in another state."}, "notes": ["A learned potential took the relaxation's first steps, and DFT finished it. No distortion of lower symmetry was looked for, except any that an order of spins or orbitals brings, so the crystal may be unstable against one.", "The hull is built from a list of measured and predicted phases of these elements, in the same method. Most of those were relaxed by a learned potential and then loosely by DFT, which in a few left the potential's cell as it was.", "The energies of the metals with a U, and of O₂, F₂ and Cl₂, each have a shift that is fitted to measured formation enthalpies.", "A label such as Sr1 counts that element's sites, in the structure's order.", "The formation energy is relative to fcc Sr (ferromagnetic in r²SCAN, unlike the real metal; the moments lower that metal by about 8 meV per Sr atom), fcc Ca, Mn's fitted energy and O₂'s fitted energy.", "Our list of phases has no other structure of this formula, so none was compared.", "In our tests on oxides of divalent Mn or Ni, the gap in r²SCAN with a U was mostly too narrow, by up to 1.8 eV.", "r²SCAN+U can choose the wrong magnetic order, or give one to a crystal that really has none."], "caution": "Some of these results are doubtful; see the notes after them.", "values": {"formation_energy_eV_per_atom": -2.949, "energy_above_hull_meV_per_atom": 62, "band_gap_eV": 3.15, "density_g_per_cm3": 4.51, "volume_Å3_per_atom": 15.03, "magnetic_order": "antiferromagnetic", "kind_of_order_is_decided_in_this_method": false, "net_moment_μB_per_formula_unit": 0.0, "dimensions_of_bonding": 3, "is_polar": false, "nearest_neighbours_Å": {"Mn–O": 2.39, "Ca–O": 2.42, "Sr–O": 2.52}, "neighbours": {"Sr1": "6 O at 2.55 Å [SrO₆ octahedron]", "Sr2": "6 O at 2.52 Å [SrO₆ octahedron, angles 86 to 94°]", "Ca": "6 O at 2.42 Å [CaO₆ octahedron, angles 86 to 94°]", "Mn": "6 O at 2.39 Å [MnO₆ octahedron]", "O1": "3 Ca at 2.42 Å and 3 Sr at 2.52 Å", "O2": "1 Mn at 2.39 Å, 2 Ca at 2.42 Å and 3 Sr (2 at 2.52 and 1 at 2.55 Å)"}, "shortest_distances_of_other_pairs_Å": {"Sr–Sr": 3.49, "Ca–Ca": 3.49, "Ca–Mn": 3.49, "Sr–Ca": 3.49, "Sr–Mn": 3.49}, "lowest_mixture_of_other_formulas": [{"formula": "CaO", "space_group": "Fm-3m", "share_of_atoms": 0.375, "formation_energy_eV_per_atom": -3.293, "structure_is_from": "the Materials Project"}, {"formula": "SrO", "space_group": "Fm-3m", "share_of_atoms": 0.375, "formation_energy_eV_per_atom": -3.05, "structure_is_from": "the Materials Project"}, {"formula": "SrMnO2", "space_group": "Pnma", "share_of_atoms": 0.25, "formation_energy_eV_per_atom": -2.532, "structure_is_from": "our own calculations"}], "energy_above_that_mixture_meV_per_atom": 62}, "structure": {"cell": {"a": 6.975, "c": 17.125}, "sites": [["Sr", "3a", 0, 0, 0], ["Sr", "9e", 0.5, 0, 0], ["Ca", "9d", 0.5, 0, 0.5], ["Mn", "3b", 0, 0, 0.5], ["O", "6c", 0, 0, 0.2449], ["O", "18h", 0.1648, 0.8352, 0.5774]], "relaxed_in": "r²SCAN+U (U = 1.7 eV on Mn)", "before_relaxation": {"source": "a calculated one from the Alexandria database", "space_group": "R-3m", "cell": {"a": 7.045, "c": 17.272}, "sites": [["Sr", "3a", 0, 0, 0], ["Sr", "9e", 0.5, 0, 0], ["Ca", "9d", 0.5, 0, 0.5], ["Mn", "3b", 0, 0, 0.5], ["O", "6c", 0, 0, 0.2451], ["O", "18h", 0.1651, 0.8349, 0.5776]]}}, "notes_on_the_results": {"notes": ["The lowest orders that were compared lie within 1 meV per magnetic atom of each other, so in this method the crystal would order only below about 10 K, if at all, unless other pairs of spins couple more strongly.", "Through its 6 O, Sr1 shares edges with 6 Sr and 6 Ca, and corners with 6 Mn. Through its 6 O, Sr2 shares edges with 6 Sr, 4 Ca and 2 Mn, and corners with 6 Ca. Through its 6 O, Ca shares edges with 6 Sr, 4 Ca and 2 Mn, and corners with 6 Sr. Through its 6 O, Mn shares edges with 6 Sr and 6 Ca, and corners with 6 Sr.", "The magnetic order is undecided, since the lowest states are too close to rank with confidence.", "The gap depends on the order: in r²SCAN+U and on the same k-points, another state, with a net moment of 5.0 μB per formula unit, has a gap that is 0.13 eV narrower.", "Occupations of the d shells' natural orbitals, out of 1 for each spin, with U = 1.7 eV on Mn: Mn, majority 1.00 × 5 and minority 0.08 × 2, 0.03 × 3.", "Whether the band gap is direct is left open, since the calculated cell, of 32 atoms, is nearly 8 copies of a smaller one, whose bands it folds together."]}, "run_times": {"relaxation_and_ground_state": ["The learned potential PET-OMat, first guess at the structure, which DFT may not use (16 atoms): 10 s on 4 vCPUs (AMD EPYC).", "r²SCAN+U single point, 4 runs (spin-polarised): from 10 s (16 atoms, 50 k-points, light settings) to 15 s (32 atoms, 25 k-points, light settings) on 4 vCPUs (AMD EPYC), summing to 52 s.", "r²SCAN+U single point, 5 runs (spin-polarised): from 11 s (16 atoms, 196 k-points) to 37 s (32 atoms, 108 k-points) on 16 vCPUs (AMD EPYC), summing to 85 s.", "r²SCAN+U relaxation (16 atoms, 50 k-points, spin-polarised, 5 steps): 11 s on 16 vCPUs (AMD EPYC).", "r²SCAN+U single point with band energies, 2 runs (32 atoms, 108 k-points, spin-polarised): 66 s (bands at 70 k-points) and 69 s (bands at 60 k-points) on 16 vCPUs (AMD EPYC).", "Together these used 66 vCPU-minutes."]}}